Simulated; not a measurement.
{"formula": "YMg14Sb", "space_group": "Amm2", "property": "Mössbauer parameters", "of": {"nucleus": "121Sb"}, "method": {"name": "r²SCAN", "program": "dft", "known_error": "In our tests its isomer shifts missed 16 measured ones by 0.5 mm/s on average, and its quadrupole couplings missed 83 measured ones of various elements, three of them Sb's, by 10% in the median."}, "notes": ["The parameters are for atoms at rest. Velocities are for the γ ray of 37.13 keV. The coupling is eQVzz, for the ground level's tabulated quadrupole moment Q of −543 mb (Stone, IAEA, INDC(NDS)-0833, 2021).", "The isomer shift is against InSb, from the density at the nucleus by a straight line that is fitted to the measured shifts of 16 sites. In our tests that line put InSb itself at +0.47 mm/s, and not at zero. How well it ranks similar crystals hasn't been tested.", "Spin–orbit coupling is left out, which can move the gradients at and beside Sb. In our tests it moved some heavy elements' by next to nothing, and Bi's in Bi₂Se₃ by over half."], "caution": "The crystal's structure or ground state is in some doubt; see the notes after the results.", "structure": {"cell": {"a": 10.48, "b": 6.285, "c": 11.304}, "sites": [["Y", "2a", 0, 0, 0], ["Mg", "2b", 0.5, 0, 0.0014], ["Mg", "2b", 0.5, 0, 0.4994], ["Mg", "4c", 0.2452, 0, 0.3385], ["Mg", "4c", 0.2567, 0, 0.8374], ["Mg", "4d", 0, 0.2455, 0.7502], ["Mg", "4e", 0.5, 0.2473, 0.2522], ["Mg", "8f", 0.2589, 0.2484, 0.09], ["Sb", "2a", 0, 0, 0.5075]], "relaxed_in": "r²SCAN", "starting_structure": "a calculated one from the Materials Project"}, "values": {"sites": {"Sb": {"isomer_shift_mm_per_s": -0.47, "quadrupole_coupling_mm_per_s": 8.34, "Vzz_1e21_V_per_m2": -19.0, "asymmetry": 0.63, "Vzz_axis": "along b (towards a neighbouring Y)"}}}, "ground_state": {"method": "r²SCAN", "program": "dft", "energy_above_hull_meV_per_atom": 102, "magnetic_order": "none"}, "notes_on_the_results": {"notes": ["By Löwdin's projections, Sb's valence shell holds 1.78 s and 4.42 p electrons, of which the p orbital along the axis of Vzz holds 1.48 electrons, and the two across it 1.47 each on average. These counts move charge from anions to cations, so they compare only between sites with like neighbours, and to about 0.03 electron. In our tests an imbalance of under 0.2 electron followed the gradient poorly. In a few test crystals an s electron was worth about −19 mm/s of shift, and a p electron +1.", "The remaining notes are on the crystal's structure and ground state.", "Learned potentials relaxed some other structures of this formula and put them higher, and DFT didn't calculate them, so one may still be lower."]}, "run_times": {"this_property": ["r²SCAN single point with electric field gradients, 2 runs (16 atoms): 12 s (256 k-points) and 28 s (480 k-points) on 16 vCPUs.", "r²SCAN single point (16 atoms, 648 k-points): 76 s on 16 vCPUs (Intel Xeon).", "Together these used 31 vCPU-minutes."]}}